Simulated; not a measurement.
{"formula": "Tl2PbRh2O6", "space_group": "C2/m", "property": "Bader charges", "method": {"name": "r²SCAN, with Bader's analysis of the density", "program": "our DFT code", "known_error": "In our tests on over 100 crystals, our DFT code's and VASP's mean charges of an element differed by 0.01 e in the median, and by about 0.3 e at most, in perchlorates, where our DFT code's match a calculation with all the electrons."}, "notes": ["A Bader charge is not an oxidation state: in a salt it's usually smaller, and in an alloy it also counts how the atoms share the space.", "Our own script averages the atoms' charges, and gives any maximum of the density on a bond between two like atoms of a non-metal or metalloid to those atoms.", "The values leave out spin–orbit coupling."], "caution": "The crystal's structure or ground state is in some doubt; see the notes after the results.", "values": {"mean_charges_e": {"Tl": 0.77, "Pb": 1.87, "Rh": 1.36, "O": -1.02}, "mean_basin_volumes_Å3": {"Tl": 26.1, "Pb": 15.3, "Rh": 12.3, "O": 12.5}}, "structure": {"cell": {"a": 5.555, "b": 9.674, "c": 6.638, "beta": 107.3}, "sites": [["Tl", "4g", 0, 0.169, 0], ["Pb", "2c", 0, 0, 0.5], ["Rh", "4h", 0, 0.3341, 0.5], ["O", "4i", 0.3012, 0, 0.3391], ["O", "8j", 0.2353, 0.1792, 0.6622]], "relaxed_in": "r²SCAN", "starting_structure": "a calculated one from the Alexandria database"}, "ground_state": {"method": "r²SCAN", "program": "our DFT code", "energy_above_hull_meV_per_atom": 53, "magnetic_order": "none"}, "notes_on_the_results": {"notes": ["The remaining notes are on the crystal's structure and ground state.", "In our tests on compounds of Rh, Ir, Pd, Pt or Au with oxygen or a halogen, so narrow a gap in r²SCAN was typically 45 to 65% narrower than HSE06's, which may itself be too wide."]}, "run_times": {"this_property": ["Our DFT code, r²SCAN single point with Bader charges (11 atoms, 245 k-points): 41 s on 4 vCPUs (Intel Xeon)."]}}